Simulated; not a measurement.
{"formula": "PbSO4", "space_group": "Pnma", "property": "effective masses", "method": {"name": "r²SCAN without spin–orbit coupling or phonons, as the bare bands' conductivity masses, averaged over each edge's carriers at 300 K", "program": "The DFT code and BoltzTraP2 26.3.1", "known_error": "Without spin–orbit coupling, masses in compounds of Tl, Pb, Bi, Po or At can be far off, and in our tests on two lead chalcogenides were about four times the measured ones or more."}, "notes": ["The layers lie in the bc plane.", "By the lengths of its bonds it only just counts as layered, so the mass within its layers needn't be that of separate sheets.", "A carrier's mass is the harmonic mean over directions.", "The distance to the next band is the least at one k-point, among the states within 0.1 eV of the edge.", "Spin–orbit coupling on its heavy atoms can change the masses markedly.", "Coordinates of k are in the reciprocal axes of the conventional cell.", "The remaining notes are on the crystal's structure and ground state.", "The gap in r²SCAN is typically 20 to 30% too narrow, by our tests.", "With spin–orbit coupling a gap in r²SCAN is usually too narrow, so it needn't be nearer the real one than the gap without."], "caution": "Some of these results are doubtful; see the notes after them.", "values": {"electron_mass_mₑ": 1.7, "electron_masses_by_direction_mₑ": {"along b": 0.86, "along c": 2.3, "along a": 8.1}, "electron_mass_within_layers_mₑ": 1.2, "electron_density_of_states_mass_mₑ": 3.1, "effective_density_of_conduction_states_at_300_K_per_cm3": 1.4e+20, "conduction_bottom_at": "near k = (0, 0, 0.44)", "distance_to_the_next_conduction_band_eV": 0.0, "hole_mass_mₑ": 2.3, "hole_masses_by_direction_mₑ": {"along c": 1.7, "along a": 2.2, "along b": 4.0}, "hole_mass_within_layers_mₑ": 2.4, "hole_density_of_states_mass_mₑ": 5.3, "effective_density_of_valence_states_at_300_K_per_cm3": 3.1e+20, "valence_top_at": "near k = (0, 0, 0.44)", "distance_to_the_next_valence_band_eV": 0.0}, "structure": {"cell": {"a": 14.189, "b": 5.238, "c": 4.716}, "sites": [["Pb", "4c", 0.1005, 0.25, 0.2044], ["S", "4c", 0.3651, 0.25, 0.1637], ["O", "4c", 0.27, 0.25, 0.2838], ["O", "4c", 0.3646, 0.25, 0.8505], ["O", "8d", 0.0817, 0.5188, 0.76]], "relaxed_in": "r²SCAN", "starting_structure": "a calculated one from the Materials Project"}, "ground_state": {"method": "r²SCAN", "program": "dft", "energy_above_hull_meV_per_atom": 33, "magnetic_order": "none"}, "notes_on_the_results": {"notes": ["Two bands meet at the conduction bottom.", "HSE06 puts the conduction bottom at zone-boundary point k = (0, 0, 0.5), so the electrons' masses may differ from these.", "HSE06 puts the valence top at zone-boundary point k = (0, 0.5, 0), so the holes' masses may differ from these.", "The remaining notes are on the crystal's structure and ground state.", "The crystal's relaxation moved far from the starting structure.", "The crystal lies 33 meV per atom above another structure of this formula, a measured one (COD 9015524) in space group Pnma too but with its atoms arranged differently."]}, "run_times": {"this_property": ["r²SCAN single point with band energies, 6 runs (24 atoms, 32 k-points): from 8 s (bands at 41 k-points) to 37 s (bands at 320 k-points) on 16 vCPUs (AMD EPYC), summing to 2.1 min.", "r²SCAN single point with band energies (24 atoms, 32 k-points, bands at 2 k-points): 13 s on 4 vCPUs (AMD EPYC).", "BoltzTraP2, band interpolation and Boltzmann transport (24 atoms, 12 bands, 680 irreducible k-points): 15 s on 4 vCPUs (AMD EPYC).", "Together these used 36 vCPU-minutes."]}}